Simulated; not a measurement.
{"formula": "BaAl4O7", "space_group": "Pmn2_1", "property": "point defect", "of": {"defect": "interstitial H"}, "method": {"name": "r²SCAN supercell at one k-point, searched from several starting structures in PBEsol, relaxed in VASP, given its energies by single points in our DFT code, corrected for its size, and set against HSE06's band edges", "program": "VASP 6.6.1 for the supercells' structures, with our DFT code for their energies, our DFT code for the band edges and the permittivity, and pydefect 0.10.1 for the correction", "known_error": "Hydrogen's levels were 0.07 eV from measured ones on average in eight semiconductors, though in wide gaps it came out deep where a shallow state is also seen; formation energies were 0.5 eV off for Schottky and Frenkel pairs, nearly all in halides, and a like calculation of neutral oxygen vacancies was 0.8 eV off. All those tests but the oxygen vacancies' had VASP's energies for the supercells, and not our DFT code's. The cells weren't relaxed again in our DFT code, which would usually change the energies only slightly."}, "notes": ["Charges from +1 to −1 were calculated, in a supercell of 96 atoms whose images lie 10.3 Å apart. There, at one mean-value k-point, away from Γ, VASP relaxed eleven defect structures with PBEsol, and then, with r²SCAN, the best at each charge that the defect held. A relaxation stops, often at its first step in the second functional, once it is predicted to gain under 4 meV more in the first or 8 meV in the second, and that gain is counted. One that runs out of steps may have up to 50 meV left. The size correction (after Kumagai and Oba) uses a static permittivity of 9.0 to 12.8 by axis.", "Only its likeliest places were calculated, so a lower one may have been missed. Only the nearest neighbours are listed, so longer bonds may be left out. HSE06 often makes so wide a gap too narrow, by a few tenths of an eV or, in the widest, by over 2 eV, so levels may lie further from one edge or both than is given, and one just inside the true gap may be missed. The edges' error also passes into the formation energies of charged states, and of those with a shallow or localised carrier.", "The remaining notes are on the crystal's structure and ground state.", "The gap in r²SCAN is typically 20 to 30% too narrow, by our tests."], "caution": "Some of these results are doubtful; see the notes after them.", "structure": {"cell": {"a": 12.823, "b": 5.151, "c": 4.902}, "sites": [["Ba", "2a", 0, 0.1774, 0], ["Al", "4b", 0.1188, 0.6794, 0.4802], ["Al", "4b", 0.2495, 0.1781, 0.4708], ["O", "2a", 0, 0.7966, 0.3668], ["O", "4b", 0.1324, 0.735, 0.8288], ["O", "4b", 0.1365, 0.3515, 0.4076], ["O", "4b", 0.2232, 0.8641, 0.3259]], "relaxed_in": "r²SCAN", "starting_structure": "a calculated one from the Alexandria database"}, "values": {"host_band_gap_eV": 6.06, "stable_charges": [1, -1], "further_charges_may_be_stable": true, "transition_levels": [{"charges": "+1/-1", "above_valence_band_eV": 4.44, "below_conduction_band_eV": 1.62}], "formation_energy_with_fermi_level_at_valence_band_top_eV": {"+1": -2.52, "-1": 6.36}, "formation_energy_with_fermi_level_in_mid_gap_eV": 0.51, "growth_for_these_energies": {"favours_the_defect": "most", "chemical_potentials_from_elements_at_0_K_eV": {"H": -0.71}, "in_equilibrium_with": ["H₂ gas at 1000 K and 1 bar"]}}, "ground_state": {"method": "r²SCAN", "program": "our DFT code", "energy_above_hull_meV_per_atom": 38, "magnetic_order": "none"}, "notes_on_the_results": {"notes": ["Aligned by the mean electrostatic potential, HSE06's valence-band top lies 0.82 eV below r²SCAN's, and its conduction-band bottom 0.17 eV above r²SCAN's, whose gap is 5.07 eV with the supercell's settings. Unless it is said below, a deep level stays put while those edges move, so its depth changes by that edge's shift.", "The formation energies and levels are from single points in our DFT code with r²SCAN, at the same k-point, on the structures that VASP relaxed: the perfect cell's and the defect's at charges of +1, 0 and −1. The elements' energies are our DFT code's too, as the chemical potentials are. The structures, the spins, the orbitals that decide which states count and the trapped electron's binding are VASP's. So are r²SCAN's own gap and band edges above.", "The level (+1/−1) is where those two charges cross, but the charge 0 may be stable between them, since the search for a trapped electron found only one that has at most a quarter of its orbital on any one atom, and whose depth this method can't give. Such a carrier can still be a small polaron that one atom shares with its neighbours. By r²SCAN or r²SCAN+rVV10, with the self-interaction taken out, most that we examined had over two thirds of their orbital on seven atoms. The charge of −1 may not be stable at all, since the state at a charge of 0 may lie lower.", "At a charge of +1, it has 1 O at 1.02 Å. At a charge of −1, it has 3 Al at 1.86 to 2.17 Å.", "These further numbers aren't settled. A state at a charge of 0 isn't counted, since a carrier might trap itself more deeply. If it is counted, then by r²SCAN's own states, at +1, 0 and −1, the metastable (+1/0) lies 0.33 eV below the conduction-band bottom. At a charge of 0 the search for a trapped electron found one that is bound by 0.62 eV, but only 23% of it lies on its leading atom. The distortion that traps the electron costs 2.30 eV, so that its light would peak at 3.14 eV.", "H₂ is taken as no richer than at 1000 K and 1 bar, and all else is at 0 K. Steam and hydrogen's other gaseous compounds are counted only as solids at 0 K, so in a crystal that hydrogen reduces easily the true formation energy is higher. With the Fermi level less than 2.52 eV above the valence-band top its energy is below zero, so it would form until it had pushed the Fermi level back.", "The remaining notes are on the crystal's structure and ground state.", "Another structure of this formula, one built by analogy with a form of SrAl₄O₇, in space group C2/c, lies 21 meV per atom below the crystal."]}, "run_times": {"this_property": ["Our DFT code, r²SCAN single point (24 atoms, 32 k-points): 23 s on 4 vCPUs (AMD EPYC).", "Our DFT code, HSE06 single point (24 atoms, 18 k-points): 61 s on 16 vCPUs (AMD EPYC).", "Our DFT code, r²SCAN single point with band energies (24 atoms, 64 k-points, bands at 4 k-points): 34 s on 4 vCPUs (AMD EPYC).", "Our DFT code, r²SCAN DFPT Γ-point phonons, permittivity and Born charges with their ground state (24 atoms, 32 k-points, further k-points of its own for the field's response): 64 s on 16 vCPUs (AMD EPYC).", "pydefect, finite-size charge corrections, 14 runs: 2 to 4 s each on 4 vCPUs, summing to 36 s.", "Our DFT code, r²SCAN single point, 4 runs (1 k-point): from 36 s (96 atoms) to 1.7 min (97 atoms, spin-polarised) on 4 vCPUs (Intel Xeon), summing to 4.3 min.", "Its runs, timed or not, include those on the perfect crystal, and any on an element, but not those behind its hull of competing phases."]}}